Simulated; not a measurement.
{"material": "TiB", "structure_type": "space group Pnma", "space_group": "Pnma (62)", "method": "Plane-wave PAW DFT, on a perfect, fully ordered crystal. r²SCAN, PBEsol and RPBE each relaxed it at 0 K within its space group, and searched its primitive cell for a lower electronic or magnetic state. Each keeps its own lattice. The main method is r²SCAN, whose lattice and moments any further method takes, with no such search. Spin–orbit coupling is left out unless it's named. The linearised Boltzmann equation was solved with harmonic phonons and their couplings from density-functional perturbation theory. It leaves out thermal expansion, anharmonicity, defects, and scattering by other electrons or by spins. A mean resistivity is that of the mean conductivity. A mean free path is the Fermi surface's ρλ over the resistivity, unless it's weighted by the current.", "lab_check": "This method missed its lab check. At room temperature the main method differed from the measured phonon-limited resistivities of 10 compounds by a factor of 1.6 on average (7 too low). Studies of one compound can differ by 70%. It differed from 16 less certain values, most of which include defects' resistance, by a factor of 1.9 on average (15 too low).", "conventional_cell_by_method": {"r²SCAN": {"a_A": 6.1024, "b_A": 3.0475, "c_A": 4.557}, "PBEsol": {"a_A": 6.0582, "b_A": 3.0332, "c_A": 4.527}, "RPBE": {"a_A": 6.1538, "b_A": 3.0715, "c_A": 4.5982}}, "primitive_cell_in_r²SCAN": {"vectors_A": [[6.1024, 0.0, 0.0], [0.0, 3.0475, 0.0], [0.0, 0.0, 4.557]], "fractional_sites": [["Ti", 0.1776, 0.25, 0.1225], ["Ti", 0.3224, 0.75, 0.6225], ["Ti", 0.8224, 0.75, 0.8775], ["Ti", 0.6776, 0.25, 0.3775], ["B", 0.03, 0.25, 0.5995], ["B", 0.47, 0.75, 0.0995], ["B", 0.97, 0.75, 0.4005], ["B", 0.53, 0.25, 0.9005]]}, "by_method": {"r²SCAN": {"resistivity_uohm_cm": {"295 K": {"along a": 24.5, "along b": 9.72, "along c": 21.3, "mean": 15.7}, "373 K": {"along a": 34.1, "along b": 13.4, "along c": 29.6, "mean": 21.8}, "673 K": {"along a": 69.2, "along b": 26.6, "along c": 59.8, "mean": 43.6}}, "at_295_K": {"mean_free_path_nm": {"along a": 7.43, "along b": 6.18, "along c": 7.29}, "current_weighted_mean_free_path_nm": {"along a": 7.47, "along b": 6.99, "along c": 7.52}}, "on_the_0_K_Fermi_surface": {"electron_phonon_coupling": 0.298, "transport_coupling": {"along a": 0.307, "along b": 0.374, "along c": 0.319}, "log_mean_phonon_meV": 38.6, "squared_plasma_energy_eV2": {"along a": 11.3, "along b": 35.3, "along c": 13.6}}}, "PBEsol": {"resistivity_uohm_cm": {"295 K": {"along a": 23.1, "along b": 9.24, "along c": 20.4, "mean": 15.0}, "373 K": {"along a": 32.2, "along b": 12.7, "along c": 28.4, "mean": 20.7}, "673 K": {"along a": 65.6, "along b": 25.4, "along c": 57.8, "mean": 41.7}}, "at_295_K": {"mean_free_path_nm": {"along a": 7.65, "along b": 6.41, "along c": 7.48}, "current_weighted_mean_free_path_nm": {"along a": 7.72, "along b": 7.22, "along c": 7.71}}, "on_the_0_K_Fermi_surface": {"electron_phonon_coupling": 0.27, "transport_coupling": {"along a": 0.279, "along b": 0.336, "along c": 0.29}, "log_mean_phonon_meV": 38.5, "squared_plasma_energy_eV2": {"along a": 10.9, "along b": 33.4, "along c": 13.0}}}, "RPBE": {"resistivity_uohm_cm": {"295 K": {"along a": 25.7, "along b": 10.3, "along c": 22.7, "mean": 16.6}, "373 K": {"along a": 35.6, "along b": 14.1, "along c": 31.4, "mean": 22.9}, "673 K": {"along a": 71.9, "along b": 27.9, "along c": 63.3, "mean": 45.8}}, "at_295_K": {"mean_free_path_nm": {"along a": 7.05, "along b": 5.95, "along c": 6.94}, "current_weighted_mean_free_path_nm": {"along a": 7.09, "along b": 6.67, "along c": 7.13}}, "on_the_0_K_Fermi_surface": {"electron_phonon_coupling": 0.277, "transport_coupling": {"along a": 0.287, "along b": 0.345, "along c": 0.297}, "log_mean_phonon_meV": 37.2, "squared_plasma_energy_eV2": {"along a": 10.3, "along b": 31.5, "along c": 12.2}}}}, "mean_resistivity_at_295_K": {"range_across_methods_as_percent_of_their_mean": 11.0, "over_copper's_in_the_same_functional": {"r²SCAN": 9.49, "PBEsol": 9.23, "RPBE": 8.92}}, "convergence_in_r²SCAN_at_295_K": {"meshes": {"electrons": [9, 20, 12], "phonons": [3, 5, 3], "scattering": [12, 20, 12]}, "compared_with": "only a scattering mesh of half the divisions", "largest_change_of_the_resistivity_along_an_axis_percent": -0.3}, "run_times": ["r²SCAN relaxation of the crystal, with a search for lower electronic states, in the DFT code (8 atoms): 141 s on 32 vCPUs (AMD EPYC 9755).", "PBEsol relaxation of the crystal, with a search for lower electronic states, in the DFT code (8 atoms): 41 s on 32 vCPUs (AMD EPYC).", "RPBE relaxation of the crystal, with a search for lower electronic states, in the DFT code (8 atoms): 68 s on 32 vCPUs (Intel Xeon).", "r²SCAN phonons and phonon-limited resistivity, in the DFT code (8 atoms): 100 s on one H100.", "PBEsol phonons and phonon-limited resistivity, in the DFT code, 2 runs (8 atoms): 58 to 98 s each on one H100.", "RPBE phonons and phonon-limited resistivity, in the DFT code (8 atoms): 63 s on one H100.", "r²SCAN phonons and phonon-limited resistivity, in the DFT code (8 atoms): 2,067 s on 32 vCPUs (AMD EPYC 9755).", "RPBE phonons and phonon-limited resistivity, in the DFT code (8 atoms): 2,327 s on 32 vCPUs (Intel Xeon)."]}